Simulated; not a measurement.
{"formula": "CuNiGe2O6", "space_group": "C2/c", "property": "magnetic ground state among collinear orders", "method": {"name": "r²SCAN+U (U = 2.4 eV on Ni)", "program": "dft", "known_error": "On oxides and halides with a U in our tests, it told rightly whether a magnet has a net moment or is an antiferromagnet in 158 of 184, missed measured ordered moments by 0.3 μB on average, and gave an order to 10 of 11 that really have none. Its competing phases and elements may have used any of our builds. Put on one zero, their energies agreed within 0.13 meV per atom in nine of ten, but about one magnetic run in fifty ended in another state."}, "notes": ["The moments are spins alone, and a site's is that within a sphere whose radius is about 0.4 of its atom's shortest bond.", "A label such as O1 counts that element's sites, in the structure's order.", "r²SCAN binds monovalent Cu in oxides too weakly against divalent Cu and the metal, by about 0.1 eV for each Cu atom in our test against measurement. So it makes Cu₂O unstable against CuO and Cu, though the real one is stable."], "caution": "Some of these results are doubtful; see the notes after them.", "values": {"magnetic_order": "antiferromagnetic", "kind_of_order_is_decided_in_this_method": true, "net_moment_μB_per_formula_unit": 0.0, "site_moments_μB": {"Cu": [0.7, -0.7], "Ni": [1.71, -1.71], "O1": [0.09, -0.09], "O2": [0.09, -0.09]}, "list_of_orders": [{"order": "the ground state's order (spins opposed in none of the Cu–Ni pairs at 3.02 Å, none of the Cu–Cu pairs at 4.92 Å, all at 4.95 Å and all of the Cu–Ni pairs at 5.03 Å)", "energy_meV_per_magnetic_atom": -4.9}, {"order": "spins opposed in half of the Cu–Ni pairs at 3.02 Å, half of the Cu–Cu pairs at 4.92 Å, all at 4.95 Å and half of the Cu–Ni pairs at 5.03 Å", "energy_meV_per_magnetic_atom": -3.1}, {"order": "spins opposed in none of the Cu–Ni pairs at 3.02 Å, all of the Cu–Cu pairs at 4.92 Å, half at 4.95 Å and half of the Cu–Ni pairs at 5.03 Å", "energy_meV_per_magnetic_atom": -2.8}, {"order": "spins opposed in all of the Cu–Ni pairs at 3.02 Å, all of the Cu–Cu pairs at 4.92 Å, all at 4.95 Å and none of the Cu–Ni pairs at 5.03 Å", "energy_meV_per_magnetic_atom": -2.0}, {"order": "Cu opposed to Ni (spins opposed in all of the Cu–Ni pairs at 3.02 Å, none of the Cu–Cu pairs at 4.92 Å, none at 4.95 Å and all of the Cu–Ni pairs at 5.03 Å)", "energy_meV_per_magnetic_atom": -1.2}, {"order": "parallel spins", "energy_meV_per_magnetic_atom": 0}]}, "structure": {"cell": {"a": 9.73, "b": 8.973, "c": 5.149, "beta": 103.64}, "sites": [["Cu", "4e", 0, 0.2335, 0.25], ["Ni", "4e", 0, 0.5902, 0.25], ["Ge", "8f", 0.1989, 0.0934, 0.7735], ["O", "8f", 0.1155, 0.248, 0.6068], ["O", "8f", 0.1168, 0.4128, 0.1344], ["O", "8f", 0.1389, 0.0674, 0.073]], "relaxed_in": "r²SCAN+U (U = 2.4 eV on Ni)", "starting_structure": "a calculated one from the Alexandria database"}, "ground_state": {"method": "r²SCAN+U", "program": "dft", "energy_above_hull_meV_per_atom": 48}, "notes_on_the_results": {"notes": ["By their coarse meshes of k-points, the list's energies can be several meV off.", "Spins are parallel out to 4.92 Å, and opposed in all of the Cu–Cu pairs at 4.95 Å and in all of the Cu–Ni pairs at 5.03 Å. The spins form alternating (100) layers, 4.7 Å apart.", "This is the lowest state found from 23 collinear starts. The list's distances and energies, per Cu or Ni atom, are from rougher runs with fewer k-points, on the structure relaxed from parallel spins. With the full k-points, and relaxed only where that promised a gain, this state lies 4.9 meV per Cu or Ni atom below parallel spins. Relaxing this order promised next to no gain, so its structure is the one to which the parallel start relaxed. The list leaves out further states, from −2.3 up.", "The crystal has moments on Cu, which has no U, and in our tests on such compounds the gap in r²SCAN+U was typically a third of HSE06's."]}}